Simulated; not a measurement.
{"formula": "LiRuIrSi", "space_group": "F-43m", "property": "relaxed structure and formation energy", "method": {"name": "r²SCAN", "program": "dft", "known_error": "On alloys and other crystals with few anions or none in our tests, it missed measured formation enthalpies by 0.05 eV per atom and volumes by 1.5% on average. Its competing phases and elements may have used any of our builds. Put on one zero, their energies agreed within 0.13 meV per atom in nine of ten, but about one magnetic run in fifty ended in another state."}, "notes": ["A learned potential took the relaxation's first steps, and DFT finished it. No distortion of lower symmetry was looked for, except any that an order of spins or orbitals brings, so the crystal may be unstable against one.", "The values with spin–orbit coupling rest on a further run, with no atom moved. All the others leave it out.", "The hull is built from a list of measured and predicted phases of these elements, in the same method. Most of those were relaxed by a learned potential and then loosely by DFT, which in a few left the potential's cell as it was.", "In our tests the cohesive energies of 22 transition metals missed by 0.4 eV per atom on average, and a compound carries its elements' errors in proportion.", "The states at the Fermi level are averaged over about 0.1 eV.", "The formation energy is relative to bcc Li, hcp Ru, fcc Ir and diamond Si.", "Our list of phases has no other structure of this formula, so none was compared."], "values": {"formation_energy_eV_per_atom": -0.552, "energy_above_hull_meV_per_atom": 30, "cohesive_energy_eV_per_atom": 5.47, "band_gap_eV": 0.0, "states_at_fermi_level_per_eV_per_atom": 0.7, "unenhanced_sommerfeld_coefficient_mJ_per_K2_per_mol_of_atoms": 1.65, "density_g_per_cm3": 11.39, "volume_Å3_per_atom": 11.97, "magnetic_order": "none", "formation_energy_with_spin_orbit_eV_per_atom": -0.546, "band_gap_with_spin_orbit_eV": 0.0, "states_at_fermi_level_with_spin_orbit_per_eV_per_atom": 0.68, "dimensions_of_bonding": 3, "is_polar": false, "nearest_neighbours_Å": {"Li–Ir": 2.5, "Li–Ru": 2.5, "Ru–Si": 2.5}, "neighbours": {"Li": "4 Ru at 2.50 Å, 4 Ir at 2.50 Å and 6 Si at 2.88 Å", "Ru": "4 Li at 2.50 Å, 4 Si at 2.50 Å and 6 Ir at 2.88 Å", "Ir": "4 Li at 2.50 Å, 4 Si at 2.50 Å and 6 Ru at 2.88 Å", "Si": "4 Ru at 2.50 Å, 4 Ir at 2.50 Å and 6 Li at 2.88 Å"}, "lowest_mixture_of_other_formulas": [{"formula": "LiIr2Si", "space_group": "Fm-3m", "share_of_atoms": 0.444, "formation_energy_eV_per_atom": -0.741, "structure_is_from": "the Materials Project"}, {"formula": "LiRu3Si2", "space_group": "P-3m1", "share_of_atoms": 0.333, "formation_energy_eV_per_atom": -0.534, "structure_is_from": "our own calculations"}, {"formula": "Li3IrSi", "space_group": "P2_13", "share_of_atoms": 0.139, "formation_energy_eV_per_atom": -0.54, "structure_is_from": "our own calculations"}, {"formula": "Ru", "share_of_atoms": 0.083}], "energy_above_that_mixture_meV_per_atom": 30}, "structure": {"cell": {"a": 5.764}, "sites": [["Li", "4a", 0, 0, 0], ["Ru", "4c", 0.25, 0.25, 0.25], ["Ir", "4d", 0.75, 0.75, 0.75], ["Si", "4b", 0.5, 0.5, 0.5]], "relaxed_in": "r²SCAN", "before_relaxation": {"source": "a calculated one from the Alexandria database", "space_group": "F-43m", "cell": {"a": 5.812}, "sites": [["Li", "4a", 0, 0, 0], ["Ru", "4c", 0.25, 0.25, 0.25], ["Ir", "4d", 0.75, 0.75, 0.75], ["Si", "4b", 0.5, 0.5, 0.5]]}}, "notes_on_the_results": {"notes": ["No lower state came from starting with parallel or opposed spins."]}, "run_times": {"relaxation_and_ground_state": ["The learned potential PET-MAD, first guess at the structure, which DFT may not use (4 atoms): 15 s on 4 vCPUs (AMD EPYC).", "r²SCAN single point, 8 runs: from 7 s (4 atoms, 9×9×9 k-mesh, light settings) to 26 s (8 atoms, 432 k-points, spin-polarised, light settings) on 4 vCPUs (Intel Xeon), summing to 1.7 min.", "r²SCAN relaxation, 2 runs (4 atoms): 12 s (9×9×9 k-mesh, 5 steps) and 26 s (16×16×16 k-mesh, 4 steps) on 4 vCPUs (Intel Xeon).", "r²SCAN single point with band energies (4 atoms, 1,024 k-points, bands at 145 k-points): 8 s on 4 vCPUs (Intel Xeon).", "r²SCAN single point with density of states (4 atoms, 14×14×14 k-mesh): 17 s on 4 vCPUs (Intel Xeon).", "r²SCAN+SOC single point with density of states (4 atoms, 14×14×14 k-mesh): 7 s on 16 vCPUs (Intel Xeon).", "Together these used 14 vCPU-minutes."]}}